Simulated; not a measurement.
{"material": "amorphous SiO₂/largely crystalline HfO₂ with an oxide layer of 75% V and 25% Zr", "family": "dipole layers between amorphous silica and largely crystalline hafnia", "design": {"dopant": "Zr", "codopant": "V", "share": 75}, "added_cations_1e14_per_cm2": {"V": 5.44, "Zr": 1.81}, "method": "Learned potentials made this structure. NEP89 quenched the two films, and PET-MAD relaxed them, and then, with every mass set to 25 u, melted the middle of the stack at 5000 K, held it at 3200 K for 4.5 ps, cooled it to 1400 K in 9 ps and then to 100 K, and relaxed it. r²SCAN at 500 eV (PAW, Γ point, dipole correction) then relaxed it for up to 12 steps, towards 0.12 eV/Å. Atoms tagged 0 stayed where the potentials put them, and those tagged 2 moved as one body. The undoped stacks' and crystalline oxides' values were calculated beforehand in the DFT code, with the same PAW files. A threshold shift is the vacuum step of a blank, which is the same stack with a layer of HfO₂, less this stack's.", "check_against_measurements": "This method missed its check: for six elements, differences between mean shifts were 0.32 V off, where 0.25 was allowed and predicting no change gives 0.44. That supports a large change's direction, and not its size. The other quantities are unchecked. No measured shift was compared for V. No measured shift was compared for Zr.", "limits": "There is no silicon channel, gate metal or fixed charge, and the layer was put at the interface by hand. The potentials have no explicit long-range electrostatics. PET-MAD's energies favour large dipoles more than r²SCAN's do, so it probably exaggerates differences between layers. The slab's free faces can set its gap. The melt's height is fixed by an assumed volume for each oxide, which the added thickness mostly repeats.", "note": "This is one small glass. Its step scatters from glass to glass by 0.6 to 1.2 V, depending on the layer, so only the mean of many is a prediction. A state's shares are as the DFT code divides it among the atoms, and another division would give other shares.", "zero_of_the_shifts": "The blank only adds HfO₂ to HfO₂, which should shift nothing, yet its vacuum step lies 0.26 ± 0.05 V from that of the stack with no layer, for an unknown cause. So the zero of these shifts is unsure by about that much, and those from the blank were mostly more negative than the measured ones. This layer's mean shift is negative from the blank and positive from the stack with no layer, so the calculation doesn't show which way it moves a threshold.", "threshold_shift_of_all_cells_V": {"mean": -0.141, "standard_error": 0.065, "cells": 125, "mean_from_the_stack_with_no_layer": 0.126}, "r2SCAN": {"vacuum_step_hafnia_less_silica_eV": -1.717, "slab_gap_eV": 2.589, "highest_filled_state_shares": {"O": 0.94, "Si": 0.01, "Hf": 0.01, "V": 0.04, "Zr": 0.0}, "lowest_empty_state_shares": {"O": 0.23, "Si": 0.0, "Hf": 0.01, "V": 0.75, "Zr": 0.01}, "threshold_shift_V": -0.206, "largest_force_left_eV_per_angstrom": 0.057, "dopants": {"V": {"effective_coordination_number": 3.59, "oxygen_bond_angstrom": 1.712, "share_of_its_oxygens_on_Si": 0.23, "share_of_its_oxygens_on_Hf": 0.5}, "Zr": {"effective_coordination_number": 5.24, "oxygen_bond_angstrom": 2.076, "share_of_its_oxygens_on_Si": 0.33, "share_of_its_oxygens_on_Hf": 0.67}}, "Si_O_Si_bridges": 44, "oxygens_on_one_Si": 8, "O_O_bonds": 0}, "structure_from_the_learned_potentials": {"cell_angstrom": [10.5, 10.5, 30.0], "elements": "O O O O O Si O Si O O O O Si O Si O Si O Si O O O O Si O Si Si Si O Si O O O Si O Si Si O Si Si O O Si O O Si O Si O O O O O O O Si Si O O O O Si O O O O O O Si O O Si O O O O Hf O Hf Hf Hf Hf O O O O O O O Hf O O O O O O Hf O Hf Hf O O O O O O Hf O O O O Hf O Hf O O O Hf O Hf O O O O Hf O O O O O Hf Hf Hf O O Hf Hf O O Hf O Hf Hf Hf O O V O O O Zr O O V O O Zr O O V V O O O O O V V O O O", "tags": "111010001010100110011111111010010001111111010010001100111010000001000010112111222221212221211121221211112122112121212222221122122212111112112112111111111111111111111111111", "positions_angstrom": [[4.39, 1.871, 10.428], [2.409, 7.75, 10.044], [6.036, 5.901, 12.383], [7.817, 4.798, 8.109], [10.432, 3.904, 12.181], [1.522, 1.25, 6.358], [5.402, 3.393, 7.852], [4.64, 0.647, 6.489], [10.001, 9.998, 13.622], [2.52, 8.545, 5.538], [3.938, 4.377, 9.922], [1.077, 5.396, 6.839], [4.598, 0.462, 9.645], [9.558, 6.74, 8.07], [8.636, 4.002, 6.952], [9.285, 1.257, 9.473], [2.094, 7.231, 11.563], [3.071, 0.876, 6.244], [10.462, 2.067, 8.711], [1.525, 8.443, 12.492], [0.32, 7.875, 14.872], [7.46, 6.515, 9.968], [4.128, 5.43, 14.441], [10.012, 5.343, 11.542], [0.119, 1.297, 11.74], [6.452, 10.431, 14.805], [0.786, 9.022, 13.831], [1.106, 8.886, 6.255], [8.709, 6.1, 12.16], [4.436, 5.568, 5.857], [0.708, 10.421, 5.795], [0.746, 2.925, 9.821], [4.964, 9.688, 5.855], [10.241, 6.297, 6.65], [1.336, 2.779, 5.752], [6.84, 9.733, 11.67], [4.523, 5.476, 12.85], [8.301, 1.918, 12.182], [3.807, 3.224, 11.094], [9.081, 1.038, 11.07], [3.417, 6.459, 12.124], [9.614, 5.031, 10.009], [2.011, 4.146, 6.385], [8.33, 10.112, 11.128], [1.316, 8.785, 7.882], [4.153, 4.334, 8.336], [2.365, 2.862, 11.75], [5.995, 3.208, 6.328], [0.04, 7.7, 5.872], [4.352, 5.691, 7.478], [0.852, 6.212, 11.516], [6.591, 10.314, 13.186], [7.597, 3.036, 6.222], [9.241, 5.176, 5.983], [3.187, 10.142, 9.533], [0.812, 2.767, 11.416], [7.26, 6.625, 11.602], [9.753, 3.099, 7.694], [6.898, 8.159, 11.877], [5.626, 4.54, 5.463], [3.855, 8.33, 7.777], [4.02, 8.399, 6.147], [4.667, 7.1, 5.411], [5.421, 1.825, 5.723], [1.115, 1.322, 7.903], [5.715, 10.184, 10.569], [2.792, 3.655, 7.738], [5.012, 0.698, 8.073], [2.661, 8.774, 8.799], [3.067, 4.83, 5.343], [4.527, 3.918, 12.345], [8.626, 5.834, 9.038], [1.992, 10.033, 14.404], [5.825, 3.114, 20.737], [2.284, 2.058, 24.656], [3.989, 2.858, 19.013], [5.732, 6.856, 19.243], [2.419, 3.794, 16.227], [7.534, 8.456, 24.229], [2.282, 5.869, 23.134], [0.533, 8.457, 24.232], [0.534, 3.205, 24.231], [7.534, 6.983, 22.841], [7.363, 8.438, 18.565], [0.533, 9.707, 22.647], [2.273, 8.297, 20.65], [0.534, 1.734, 22.841], [5.784, 7.311, 24.655], [0.534, 4.457, 22.648], [0.544, 2.979, 16.641], [9.281, 9.75, 24.602], [2.586, 9.287, 16.881], [9.295, 0.34, 21.021], [4.027, 0.361, 19.101], [9.282, 2.058, 24.655], [0.419, 0.332, 19.104], [4.034, 8.456, 24.232], [7.532, 1.733, 22.841], [5.702, 1.659, 19.288], [5.782, 5.869, 23.133], [1.326, 5.606, 14.685], [2.245, 0.335, 20.967], [5.796, 5.626, 20.969], [10.34, 9.977, 16.458], [2.283, 7.309, 24.657], [9.003, 5.844, 14.624], [5.782, 0.62, 23.131], [9.283, 7.309, 24.656], [3.843, 8.154, 14.796], [2.237, 3.11, 20.814], [4.031, 4.455, 22.65], [0.565, 9.427, 20.558], [7.533, 9.706, 22.645], [2.422, 6.876, 19.062], [4.031, 9.706, 22.648], [1.707, 1.232, 17.283], [2.281, 9.751, 24.605], [2.282, 0.62, 23.132], [0.533, 6.984, 22.842], [9.283, 0.621, 23.13], [5.783, 2.06, 24.656], [5.782, 4.501, 24.607], [7.287, 3.809, 16.117], [9.324, 5.64, 20.95], [7.533, 3.205, 24.232], [4.033, 1.733, 22.842], [7.596, 5.821, 19.103], [4.033, 6.982, 22.845], [7.531, 4.456, 22.648], [2.28, 4.5, 24.608], [7.532, 4.314, 20.506], [9.283, 5.87, 23.132], [7.527, 9.577, 20.537], [9.26, 8.333, 20.459], [5.931, 1.74, 17.246], [4.052, 9.434, 20.505], [4.026, 4.236, 20.54], [9.282, 4.499, 24.605], [5.886, 8.314, 20.68], [9.243, 1.702, 19.329], [5.784, 9.751, 24.604], [0.56, 4.32, 20.52], [9.376, 6.848, 19.11], [4.033, 3.205, 24.232], [4.104, 8.098, 18.926], [9.23, 1.986, 17.248], [1.053, 9.997, 17.46], [4.116, 5.596, 19.042], [2.586, 6.386, 16.961], [5.779, 0.335, 20.991], [9.216, 1.281, 13.908], [9.268, 3.136, 20.725], [4.89, 0.106, 15.21], [3.403, 9.569, 15.324], [6.172, 6.872, 17.001], [7.551, 0.503, 19.148], [2.354, 1.685, 19.325], [0.722, 8.382, 18.624], [9.013, 7.183, 16.979], [7.402, 7.949, 16.904], [2.718, 5.357, 15.599], [7.509, 2.995, 18.818], [2.318, 5.631, 20.9], [0.572, 2.974, 18.876], [7.515, 1.155, 15.175], [10.328, 4.848, 16.637], [7.446, 2.445, 16.878], [10.197, 6.252, 15.535], [10.454, 2.398, 14.834], [0.569, 5.797, 19.07], [7.061, 9.131, 15.642]]}, "structure_after_r2SCAN": {"cell_angstrom": [10.5, 10.5, 30.0], "elements": "O O O O O Si O Si O O O O Si O Si O Si O Si O O O O Si O Si Si Si O Si O O O Si O Si Si O Si Si O O Si O O Si O Si O O O O O O O Si Si O O O O Si O O O O O O Si O O Si O O O O Hf O Hf Hf Hf Hf O O O O O O O Hf O O O O O O Hf O Hf Hf O O O O O O Hf O O O O Hf O Hf O O O Hf O Hf O O O O Hf O O O O O Hf Hf Hf O O Hf Hf O O Hf O Hf Hf Hf O O V O O O Zr O O V O O Zr O O V V O O O O O V V O O O", "tags": "111010001010100110011111111010010001111111010010001100111010000001000010112111222221212221211121221211112122112121212222221122122212111112112112111111111111111111111111111", "positions_angstrom": [[4.433, 1.831, 10.437], [2.478, 7.676, 9.978], [6.185, 5.807, 12.209], [7.817, 4.798, 8.109], [10.478, 3.903, 12.142], [1.522, 1.25, 6.358], [5.402, 3.393, 7.852], [4.64, 0.647, 6.489], [10.34, 9.999, 13.563], [2.52, 8.545, 5.538], [3.963, 4.353, 9.926], [1.077, 5.396, 6.839], [4.621, 0.433, 9.637], [9.558, 6.74, 8.07], [8.636, 4.002, 6.952], [9.303, 1.265, 9.49], [2.232, 7.16, 11.498], [3.071, 0.876, 6.244], [10.462, 2.067, 8.711], [1.785, 8.426, 12.402], [0.863, 7.982, 14.875], [7.511, 6.606, 9.923], [4.529, 5.521, 14.357], [10.085, 5.356, 11.507], [0.23, 1.283, 11.692], [6.778, 10.555, 14.707], [1.178, 9.096, 13.747], [1.106, 8.886, 6.255], [8.816, 6.18, 12.101], [4.436, 5.568, 5.857], [0.708, 10.421, 5.795], [0.777, 2.94, 9.791], [4.964, 9.688, 5.855], [10.241, 6.297, 6.65], [1.336, 2.779, 5.752], [6.898, 9.733, 11.629], [4.705, 5.436, 12.736], [8.456, 1.87, 12.242], [3.87, 3.193, 11.087], [9.152, 1.006, 11.08], [3.556, 6.377, 12.04], [9.623, 5.025, 9.996], [2.011, 4.146, 6.385], [8.398, 10.08, 11.096], [1.316, 8.785, 7.882], [4.153, 4.334, 8.336], [2.421, 2.87, 11.736], [5.995, 3.208, 6.328], [0.04, 7.7, 5.872], [4.352, 5.691, 7.478], [0.956, 6.178, 11.493], [6.669, 10.39, 13.103], [7.597, 3.036, 6.222], [9.241, 5.176, 5.983], [3.197, 10.125, 9.555], [0.878, 2.783, 11.377], [7.363, 6.67, 11.549], [9.753, 3.099, 7.694], [6.931, 8.166, 11.91], [5.626, 4.54, 5.463], [3.855, 8.33, 7.777], [4.02, 8.399, 6.147], [4.667, 7.1, 5.411], [5.421, 1.825, 5.723], [1.115, 1.322, 7.903], [5.771, 10.152, 10.519], [2.792, 3.655, 7.738], [5.012, 0.698, 8.073], [2.661, 8.774, 8.799], [3.067, 4.83, 5.343], [4.627, 3.854, 12.337], [8.626, 5.834, 9.038], [2.401, 10.131, 14.205], [6.358, 3.381, 20.507], [2.816, 2.333, 24.422], [4.505, 3.099, 18.804], [6.241, 7.095, 19.031], [2.918, 3.911, 16.156], [8.065, 8.731, 23.995], [2.814, 6.144, 22.9], [1.065, 8.732, 23.998], [1.065, 3.48, 23.997], [8.065, 7.258, 22.607], [7.884, 8.68, 18.311], [1.064, 9.982, 22.413], [2.784, 8.564, 20.42], [1.066, 2.009, 22.608], [6.316, 7.586, 24.421], [1.066, 4.732, 22.415], [1.041, 3.094, 16.398], [9.813, 10.025, 24.369], [3.001, 9.382, 16.706], [9.809, 0.621, 20.786], [4.558, 0.598, 18.863], [9.814, 2.333, 24.421], [0.91, 0.541, 18.875], [4.566, 8.73, 23.998], [8.064, 2.008, 22.607], [6.219, 1.917, 19.072], [6.314, 6.144, 22.899], [1.792, 5.68, 14.531], [2.76, 0.601, 20.726], [6.309, 5.886, 20.743], [10.741, 10.172, 16.289], [2.814, 7.584, 24.424], [9.519, 5.998, 14.417], [6.314, 0.895, 22.897], [9.815, 7.584, 24.423], [4.318, 8.304, 14.624], [2.755, 3.359, 20.569], [4.563, 4.73, 22.416], [1.071, 9.674, 20.35], [8.064, 9.981, 22.412], [2.94, 7.111, 18.855], [4.563, 9.98, 22.414], [2.201, 1.373, 17.047], [2.812, 10.026, 24.372], [2.814, 0.895, 22.898], [1.065, 7.258, 22.608], [9.815, 0.896, 22.896], [6.315, 2.335, 24.422], [6.314, 4.776, 24.374], [7.853, 3.944, 15.787], [9.862, 5.909, 20.727], [8.065, 3.48, 23.998], [4.565, 2.008, 22.608], [8.121, 6.079, 18.91], [4.564, 7.257, 22.611], [8.062, 4.731, 22.414], [2.812, 4.775, 24.374], [8.063, 4.569, 20.28], [9.815, 6.145, 22.899], [8.043, 9.836, 20.305], [9.759, 8.601, 20.253], [6.386, 2.053, 17.042], [4.575, 9.686, 20.275], [4.547, 4.485, 20.314], [9.814, 4.774, 24.371], [6.417, 8.583, 20.451], [9.753, 1.952, 19.107], [6.315, 10.026, 24.371], [1.082, 4.549, 20.285], [9.912, 7.097, 18.917], [4.565, 3.48, 23.999], [4.622, 8.333, 18.722], [9.711, 2.149, 17.006], [1.486, 10.172, 17.262], [4.631, 5.833, 18.816], [3.028, 6.57, 16.795], [6.302, 0.603, 20.762], [9.646, 1.319, 13.85], [9.793, 3.4, 20.504], [5.261, 0.26, 15.249], [3.809, 9.691, 15.167], [6.651, 7.017, 16.843], [8.058, 0.744, 18.895], [2.882, 1.917, 19.078], [1.173, 8.59, 18.428], [9.493, 7.311, 16.78], [7.886, 8.088, 16.696], [3.152, 5.472, 15.496], [8.056, 3.246, 18.587], [2.849, 5.888, 20.678], [1.073, 3.161, 18.647], [7.902, 1.224, 15.046], [10.781, 4.954, 16.463], [7.941, 2.638, 16.658], [10.67, 6.363, 15.399], [11.004, 2.443, 14.609], [1.09, 6.017, 18.849], [7.468, 9.23, 15.436]]}, "run_times": ["melt and quench of 2 cells with the learned potential PET-MAD, 64 runs (171 atoms): 2,370 to 6,006 s each on 4 vCPUs (AMD EPYC, Intel Xeon).", "r²SCAN relaxation, 128 runs (171 atoms): 114 to 1,258 s each on 16 vCPUs (AMD EPYC, Intel Xeon).", "HSE06 single point, 3 runs (171 atoms): 1,173 to 1,382 s each on 16 vCPUs (Intel Xeon)."]}